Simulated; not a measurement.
{"formula": "BaSrF4", "space_group": "P4/mmm", "property": "spin–orbit splittings at the band edges", "method": {"name": "r²SCAN with spin–orbit coupling", "program": "dft", "known_error": "In our tests on 11 semiconductors with no atom heavier than tellurium, r²SCAN's split-off energies were typically 5% under the measured ones (in Carrier and Wei, arXiv:cond-mat/0403409), while its gaps are usually too narrow, and its spin splittings have had only one test against measurement (Sakano et al., arXiv:1205.3005)."}, "notes": ["The bands, and so the gap, were made self-consistent with spin–orbit coupling, with no atom moved.", "The crystal has an inversion, which with time reversal keeps every level twofold, so no band's spins are split.", "Coordinates of k are in the reciprocal axes of the conventional cell.", "The remaining notes are on the crystal's structure and ground state.", "The gap of a halide in r²SCAN is typically 25 to 35% too narrow, by our tests."], "values": {"r²SCAN_gap_without_the_coupling_eV": 7.14, "r²SCAN_gap_with_the_coupling_eV": 7.13, "valence_top_at": "near k = (0.29, 0.29, 0.5)", "conduction_bottom_at": "Γ", "valence_spin_splitting_meV": 0, "valence_spin_splitting_coefficient_α_eV_Å": 0, "conduction_spin_splitting_meV": 0, "conduction_spin_splitting_coefficient_α_eV_Å": 0}, "structure": {"cell": {"a": 4.224, "c": 6.039}, "sites": [["Ba", "1a", 0, 0, 0], ["Sr", "1d", 0.5, 0.5, 0.5], ["F", "4i", 0, 0.5, 0.2649]], "relaxed_in": "r²SCAN", "starting_structure": "a calculated one from the Open Quantum Materials Database"}, "ground_state": {"method": "r²SCAN", "program": "dft", "energy_above_hull_meV_per_atom": 17, "magnetic_order": "none"}, "notes_on_the_results": {"notes": ["Without the coupling, neither edge is a threefold level that lies clear of the other bands, so no split-off energy is given."]}, "run_times": {"this_property": ["r²SCAN+SOC single point with band energies (6 atoms, 96 k-points, with a search for the band edges over many further k-points): 6 s on 16 vCPUs (AMD EPYC)."]}}